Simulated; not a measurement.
{"formula": "Cd3Te2S", "space_group": "P3m1", "property": "band gap under pressure", "method": {"name": "r²SCAN+rVV10, from cells of slightly less and more volume with the shape and atoms relaxed, at 0 K", "program": "dft", "known_error": "In our tests of r²SCAN on nine mostly stiff crystals without moments, the gap's dE/d ln V was on average 1.0 eV from the measured one and its dE/dP 7 meV per GPa, though a soft crystal's error per GPa can be many times that."}, "notes": ["The remaining notes are on the crystal's structure and ground state.", "The ground state's two gaps alone don't show whether spin–orbit coupling has inverted the bands.", "Without spin–orbit coupling, a narrow gap in r²SCAN+rVV10 of a compound of Sb, Te, Hg or Tl can be too wide as well as too narrow.", "With spin–orbit coupling a gap in r²SCAN+rVV10 is usually too narrow, unless the bands are inverted, so it needn't be nearer the real one than the gap without."], "caution": "Some of these results are doubtful; see the notes after them.", "structure": {"cell": {"a": 4.448, "c": 10.931}, "sites": [["Cd", "1a", 0, 0, 0], ["Cd", "1b", "1/3", "2/3", 0.356], ["Cd", "1c", "2/3", "1/3", 0.6456], ["Te", "1a", 0, 0, 0.7436], ["Te", "1b", "1/3", "2/3", 0.0978], ["S", "1c", "2/3", "1/3", 0.4141]], "relaxed_in": "r²SCAN+rVV10", "starting_structure": "a calculated one from the Alexandria database"}, "values": {"gap_slope_with_pressure_meV_per_GPa": 15.6, "gap_slope_with_log_volume_eV": -0.73, "least_direct_gap_slope_with_log_volume_eV": -0.73, "hydrostatic_bulk_modulus_GPa": 47.0}, "ground_state": {"method": "r²SCAN+rVV10", "program": "dft", "energy_above_hull_meV_per_atom": 45, "band_gap_eV": 0.55, "band_gap_with_spin_orbit_eV": 0.29, "magnetic_order": "none"}, "notes_on_the_results": {"notes": ["With 2% less and more volume (steps of 0.02 in ln V), and the shape and atoms relaxed, the pressure changes by +0.98 and −0.90 GPa, which is a bulk modulus of 47.0 GPa. Each 1% of volume changes a by 0.34% and c by 0.31%.", "The r²SCAN+rVV10 gap changes by +13 meV when squeezed and by −16 meV when stretched, so dE/d ln V is −0.73 eV and dE/dP is 15.6 meV per GPa.", "The gap stays direct, so the least direct gap has nearly the same slope.", "A slope of under 1 eV in the volume is within the method's error, so even its sign is unsure.", "Spin–orbit coupling may invert the bands, and these values, which leave it out, could then be far off."]}, "run_times": {"this_property": ["r²SCAN+rVV10 relaxation in a fixed cell, 5 runs (6 atoms, 243 k-points): from 5 s (1 step) to 10 s (4 steps) on 16 vCPUs (AMD EPYC), summing to 36 s.", "r²SCAN+rVV10 single point with band energies, 3 runs (6 atoms, 144 k-points, bands at 33 k-points): 14 to 15 s each on 4 vCPUs (AMD EPYC), summing to 44 s.", "Together these used 13 vCPU-minutes."]}}